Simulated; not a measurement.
{"formula": "BaCaPd2Al4", "space_group": "Amm2", "property": "orbital make-up of the electronic states", "method": {"name": "r²SCAN, with Löwdin's projections of the states", "program": "our DFT code", "known_error": "In our tests on 61 crystals, our DFT code and VASP agreed within 0.05 eV on a centre and 1 point on a share nine times in ten, but another choice of orbitals often changes a share by 10 to 60% of itself, and typically moves a centre by 0.1 eV, or by 0.3 for an early metal's d and 0.7 for a metal's p."}, "notes": ["Our DFT code projects the states on free atoms' orbitals, made orthogonal by Löwdin's method, and our own script averages over energy, so counts and shares are approximate.", "A shell's centre is the mean energy of the middle 80% of its filled states, over all its element's atoms, and its marks are the means around their 10% and 90% points. Its count includes its share of the bonds, so a formally empty shell has one too.", "Energies are from the Fermi level, and states are counted down to −12 eV, or −17 for Ba 5p and Al 3p. A shell may have gaps between its marks, so its centre is a mean and needn't be a level. Weight in a distant band can pull a mark far out, and the centre too.", "Densities of states are of both spins, and are converged to about 5%, except beside narrow peaks and in dips. Those at the Fermi level are averaged over about 0.1 eV, so beside a steep edge they take in its tail.", "The rest of the states lies in shells that aren't named, such as most elements' outer s, or in no orbital, as between the atoms. Most metals' empty p shells aren't projected on, so their neighbours' counts and shares take in part of that weight.", "The empty d shells of Ba and Ca are projected on for the shares, and not for the counts.", "The d shells of Ba and Ca are wide enough to take in part of the neighbours' states, so their weight at the Fermi level can be too high.", "These states are calculated without spin–orbit coupling, which would split Ba 5p."], "values": {"filled_shells": {"Ba 5p": {"electrons_per_atom": 5.9, "centre_eV": -13.64, "lower_mark_eV": -13.8, "upper_mark_eV": -12.5}, "Pd 4d": {"electrons_per_atom": 9.4, "centre_eV": -3.87, "lower_mark_eV": -5.2, "upper_mark_eV": -2.6}, "Al 3p": {"electrons_per_atom": 2.5, "centre_eV": -2.62, "lower_mark_eV": -6.4, "upper_mark_eV": -0.4}}, "states_at_the_fermi_level_per_eV_per_atom": 0.36, "mean_states_per_eV_per_atom_in_ranges_from_the_fermi_level": {"−1.5 to 0 eV": 0.49, "−0.3 to 0 eV": 0.43, "0 to 0.3 eV": 0.4, "0 to 1.5 eV": 0.38}, "shares_at_the_fermi_level_percent": {"Al 3p": 52, "Ba 5d": 16, "Ca 3d": 10, "Pd 4d": 9, "the rest": 13}, "states_at_the_fermi_level_per_eV_per_atom_of_its_element": {"Ba 5d": 0.45, "Ca 3d": 0.3, "Pd 4d": 0.13, "Al 3p": 0.38}}, "structure": {"cell": {"a": 7.468, "b": 4.253, "c": 11.42}, "sites": [["Ba", "2a", 0, 0, 0], ["Ca", "2b", 0.5, 0, 0.0891], ["Pd", "2a", 0, 0, 0.2682], ["Pd", "2b", 0.5, 0, 0.8225], ["Al", "4c", 0.1958, 0, 0.7247], ["Al", "4c", 0.3177, 0, 0.359]], "relaxed_in": "r²SCAN", "starting_structure": "a calculated one from the Open Quantum Materials Database"}, "ground_state": {"method": "r²SCAN", "program": "our DFT code", "energy_above_hull_meV_per_atom": 42, "magnetic_order": "none"}, "notes_on_the_results": {"notes": ["Within 1.5 eV of the Fermi level the density of states, per eV and atom and averaged over about 0.1 eV, is highest (0.60) at −0.90 eV. It stays above half of that from −2.28 to +0.97 eV, which reaches beyond those 1.5 eV. Within 1.5 eV of the Fermi level it is lowest (0.27) at +1.15 eV."]}, "run_times": {"this_property": ["Our DFT code, r²SCAN single point with density of states, 2 runs (8 atoms, 405 k-points, 2,601-point k-mesh for the density of states): 35 to 40 s each on 16 vCPUs (AMD EPYC).", "Of these, the runs added for the analysis of the shells (methods run: r²SCAN) used 9.3 vCPU-minutes.", "Of these, the runs added for the analysis of the Fermi level (methods run: r²SCAN) used 11 vCPU-minutes.", "A calculation may also rest on runs that weren't added for it."]}}